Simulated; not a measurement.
{"formula": "Sr4CoMn2O9", "space_group": "P1", "property": "relaxed structure and formation energy", "method": {"name": "r²SCAN+U (U = 2.3 eV on Co and 1.7 eV on Mn)", "program": "dft", "known_error": "On oxides and halides with a U in our tests, it missed measured formation enthalpies by 0.03 eV per atom and volumes by 1% on average. Its competing phases and elements may have used one too. Put on one zero, their energies agreed within 0.13 meV per atom in nine of ten, but about one magnetic run in fifty ended in another state."}, "notes": ["A learned potential took the relaxation's first steps, and DFT finished it. No distortion of lower symmetry was looked for, except any that an order of spins or orbitals brings, so the crystal may be unstable against one.", "The hull is built from a list of measured and predicted phases of these elements, in the same method. Most of those were relaxed by a learned potential and then loosely by DFT, which in a few left the potential's cell as it was.", "The energies of the metals with a U, and of O₂, F₂ and Cl₂, each have a shift that is fitted to measured formation enthalpies.", "A label such as Sr1 counts that element's sites, in the structure's order.", "The formation energy is relative to fcc Sr (ferromagnetic in r²SCAN, unlike the real metal; the moments lower that metal by about 8 meV per Sr atom), Co's fitted energy, Mn's fitted energy and O₂'s fitted energy.", "In our tests on oxides, the gap in r²SCAN with a U missed measured ones by 0.5 eV on average, and was about as often too wide as too narrow.", "r²SCAN+U can choose the wrong magnetic order, or give one to a crystal that really has none.", "With a U, an order of the d orbitals can distort a crystal far more than it really does."], "caution": "Some of these results are doubtful; see the notes after them.", "structure": {"cell": {"a": 7.796, "b": 9.582, "c": 9.584, "alpha": 60.03, "beta": 89.94, "gamma": 89.97}, "sites": [["Sr", "1a", 0, 0, 0], ["Sr", "1a", 0.0004, 0.2844, 0.3549], ["Sr", "1a", 0.2467, 0.974, 0.3633], ["Sr", "1a", 0.249, 0.6487, 0.0162], ["Sr", "1a", 0.2498, 0.3028, 0.6912], ["Sr", "1a", 0.4962, 0.3105, 0.3807], ["Sr", "1a", 0.4962, 0.9505, 0.025], ["Sr", "1a", 0.4976, 0.6658, 0.6656], ["Sr", "1a", 0.7473, 0.3346, 0.691], ["Sr", "1a", 0.7482, 0.618, 0.0471], ["Sr", "1a", 0.7499, 0.974, 0.3326], ["Sr", "1a", 0.9992, 0.6418, 0.7141], ["Co", "1a", 0.5089, 0.3069, 0.0285], ["Co", "1a", 0.746, 0.9807, 0.6897], ["Co", "1a", 0.9878, 0.637, 0.3573], ["Mn", "1a", 0.0851, 0.9755, 0.6894], ["Mn", "1a", 0.1736, 0.3095, 0.0222], ["Mn", "1a", 0.323, 0.6429, 0.3564], ["Mn", "1a", 0.4114, 0.9748, 0.6903], ["Mn", "1a", 0.6531, 0.6427, 0.3564], ["Mn", "1a", 0.8435, 0.3089, 0.0227], ["O", "1a", 0.0064, 0.4562, 0.0392], ["O", "1a", 0.0066, 0.1459, 0.17], ["O", "1a", 0.0066, 0.3251, 0.8597], ["O", "1a", 0.1857, 0.4796, 0.371], ["O", "1a", 0.1861, 0.6582, 0.504], ["O", "1a", 0.1871, 0.7914, 0.1935], ["O", "1a", 0.2479, 0.9757, 0.8414], ["O", "1a", 0.249, 0.1273, 0.5382], ["O", "1a", 0.2487, 0.824, 0.6898], ["O", "1a", 0.3098, 0.472, 0.8739], ["O", "1a", 0.3105, 0.1615, 0.0072], ["O", "1a", 0.3108, 0.2952, 0.1854], ["O", "1a", 0.49, 0.4953, 0.5197], ["O", "1a", 0.4903, 0.6258, 0.2096], ["O", "1a", 0.4902, 0.8055, 0.3403], ["O", "1a", 0.548, 0.8111, 0.8464], ["O", "1a", 0.5497, 0.1315, 0.6984], ["O", "1a", 0.5508, 0.9821, 0.5276], ["O", "1a", 0.7047, 0.2932, 0.1903], ["O", "1a", 0.7057, 0.1579, 0.0067], ["O", "1a", 0.7056, 0.4753, 0.8719], ["O", "1a", 0.7909, 0.6586, 0.5073], ["O", "1a", 0.7914, 0.7935, 0.19], ["O", "1a", 0.7919, 0.4749, 0.3724], ["O", "1a", 0.9449, 0.1382, 0.6816], ["O", "1a", 0.946, 0.8205, 0.8515], ["O", "1a", 0.9489, 0.9676, 0.5335]], "relaxed_in": "r²SCAN+U (U = 2.3 eV on Co and 1.7 eV on Mn)", "before_relaxation": {"source": "a calculated one from the Materials Project", "space_group": "P321", "cell": {"a": 9.697, "c": 7.887}, "sites": [["Sr", "3e", 0.3575, 0, 0], ["Sr", "3f", 0.3276, 0, 0.5], ["Sr", "6g", 0.0239, 0.6904, 0.7498], ["Co", "1a", 0, 0, 0], ["Co", "2d", "1/3", "2/3", 0.241], ["Mn", "2c", 0, 0, 0.3354], ["Mn", "2d", "1/3", "2/3", 0.5722], ["Mn", "2d", "1/3", "2/3", 0.9054], ["O", "3f", 0.8477, 0, 0.5], ["O", "6g", 0.0078, 0.1649, 0.1979], ["O", "6g", 0.1704, 0.5191, 0.7404], ["O", "6g", 0.1815, 0.6822, 0.0443], ["O", "6g", 0.183, 0.6794, 0.4341]]}}, "values": {"formation_energy_eV_per_atom": -2.57, "energy_above_hull_meV_per_atom": 0, "band_gap_eV": 2.53, "gap_is_direct": false, "least_direct_gap_eV": 2.58, "density_g_per_cm3": 5.33, "volume_Å3_per_atom": 12.92, "magnetic_order": "ferrimagnetic", "kind_of_order_is_decided_in_this_method": false, "net_moment_μB_per_formula_unit": 1.0, "dimensions_of_bonding": 3, "is_polar": true, "nearest_neighbours_Å": {"Mn–O": 1.83, "Co–O": 2.11, "Sr–O": 2.42}, "neighbours": {"Sr1, Sr2, Sr6, Sr7, Sr8 and Sr12": "9 O at 2.42 to 2.90 Å", "Sr3, Sr4 and Sr5": "10 O at 2.56 to 3.00 Å", "Sr9, Sr10 and Sr11": "8 O at 2.45 to 2.74 Å", "Co1, Co2 and Co3": "6 O at 2.11 to 2.22 Å [CoO₆ trigonal prism]", "Mn1, Mn2, Mn3, Mn4, Mn5 and Mn6": "6 O at 1.83 to 1.98 Å [MnO₆ octahedron, angles 81 to 96°]", "O1, O2, O3, O7, O8, O9, O13, O14 and O15": "2 Mn at 1.93 to 1.98 Å (81 to 83° apart) and 4 Sr at 2.54 to 2.73 Å", "O4, O5, O6, O10, O11, O12, O16, O17, O18, O19, O20, O21, O22, O23, O24, O25, O26 and O27": "1 Mn at 1.83 to 1.88 Å, 1 Co at 2.11 to 2.22 Å and 4 Sr at 2.42 to 3.00 Å"}, "shortest_distances_of_other_pairs_Å": {"Mn–Mn": 2.54, "Co–Mn": 2.61, "Sr–Mn": 3.16, "Sr–Co": 3.39, "Sr–Sr": 3.51}, "lowest_mixture_of_other_formulas": [{"formula": "Sr9Co2Mn5O21", "space_group": "C2/c", "share_of_atoms": 0.925, "formation_energy_eV_per_atom": -2.565, "structure_is_from": "the Materials Project"}, {"formula": "SrCoO2", "space_group": "Cmcm", "share_of_atoms": 0.05, "formation_energy_eV_per_atom": -2.158, "structure_is_from": "our own calculations"}, {"formula": "SrO", "space_group": "Fm-3m", "share_of_atoms": 0.025, "formation_energy_eV_per_atom": -3.05, "structure_is_from": "the Materials Project"}], "energy_above_that_mixture_meV_per_atom": -13}, "measured": ["Measured on Sr4Mn2CoO9 (P321): volume 12.97 Å³/atom (diffraction)."], "notes_on_the_results": {"notes": ["The crystal's structure is within 0.1 Å of space group C2.", "The crystal's relaxation began in space group P321 with 48 atoms in the primitive cell, and didn't keep that symmetry.", "Through its 8 to 10 O, each Sr shares faces with 4 to 6 Sr and 2 to 4 Mn, edges with 2 to 4 Sr and 2 to 3 Co, and corners with 4 to 6 Sr, 0 to 2 Co and 2 to 4 Mn. Through its 6 O, each Co shares faces with 2 Mn, edges with 9 Sr, and corners with 6 Sr. Through its 6 O, each Mn shares faces with 6 Sr, 1 Co and 1 Mn, and corners with 6 Sr.", "No other structure of this formula was found to lie lower.", "The magnetic order is undecided, since the lowest states are too close to rank with confidence.", "Occupations of the d shells' natural orbitals, out of 1 for each spin, with U = 2.3 eV on Co and 1.7 eV on Mn: Co2, majority 1.00 × 4, 0.99 and minority 0.99, 0.97, 0.13, 0.12, 0.06; Co3, majority 1.00 × 4, 0.99 and minority 0.99, 0.97, 0.14, 0.13, 0.06; Co1, majority 1.00 × 4, 0.99 and minority 0.99, 0.97, 0.14, 0.13, 0.06; Mn1, majority 0.99 × 3, 0.48 × 2 and minority 0.34, 0.33, 0.14 × 3. Other sites are left out.", "The electrons with a U may settle in several states, and this is the lowest that a search found in this cell. The orbitals with a U have less symmetry than the starting structure, and the atoms were free to follow.", "The band gap is indirect, from the zone-boundary point k = (0.5, 0, 0.5) to Γ. Both edges of the gap belong to the minority spin. The least direct gap within one spin lies at the zone-boundary point k = (0.5, 0, 0.5). Here k is in the reciprocal axes of the conventional cell."]}, "run_times": {"relaxation_and_ground_state": ["The learned potential PET-OMat, first guess at the structure, which DFT may not use (48 atoms): 12 s on 4 vCPUs (AMD EPYC).", "r²SCAN+U single point, 4 runs (48 atoms, 18 k-points, spin-polarised): 99 s to 2.7 min each on 16 vCPUs (AMD EPYC), summing to 8.1 min.", "r²SCAN+U search for the lowest filling of the orbitals, 4 runs (48 atoms, spin-polarised, light settings): from 5.5 min (8 k-points) to 21 min (9 k-points) on 16 vCPUs (AMD EPYC), summing to 42 min.", "r²SCAN+U single point, 85 runs: from 19 s (48 atoms, 8 k-points, spin-polarised, light settings) to 7.8 min (48 atoms, 18 k-points, spin-polarised) on 16 vCPUs (AMD EPYC), summing to 2.0 h.", "r²SCAN+U relaxation, 13 runs (spin-polarised): from 2.8 min (48 atoms, 18 k-points, 8 steps) to 11 min (48 atoms, 18 k-points, 15 steps) on 16 vCPUs (AMD EPYC), summing to 81 min.", "r²SCAN+U single point with band energies, 2 runs (48 atoms, 64 k-points, spin-polarised): 3.9 min (bands at 53 k-points) and 5.1 min (bands at 106 k-points) on 16 vCPUs (AMD EPYC).", "Together these used 69 vCPU-hours."]}}